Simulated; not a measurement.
{"property": "migration barrier of a dopant or an impurity", "host": "Si3N4", "host_structure": "β-phase", "guest": "Hf", "defect": "interstitial Hf", "charge": 2, "unpaired_electrons": 2, "choice_of_charge": "A rough first look in r²SCAN tried the charges +4, +3 and +2. This one was taken as the lowest of those over part of the gap. It needn't be the stable one at a given Fermi level.", "definition": "The highest point of the lowest path that was found on which the guest can travel without end in at least one direction, counted from the defect's lowest form (a form is a relaxed local minimum), at a fixed charge and spin. As for diffusion in equilibrium, the path needn't pass through that form, though a guest that starts there has to get out of it first. The guest may take a host atom's site while that atom stays beside it (within 3.3 Å for the lowest form, unless the path has a lower one, and about 4.3 Å on the way, or 0.3 Å more in the larger cell). It leaves out the energy to form the defect, and any trapping at others.", "method": "Plane-wave PAW DFT in our DFT code, on the host's r²SCAN lattice, with the supercell fixed and all atoms free. Forms were relaxed from many starts and joined by climbing-image elastic bands, in r²SCAN at 420 eV, in 126 sites with one mean-value k-point. The search then went on from its low forms and hops in 280 sites with the Γ point. In all it took 70 relaxations and 41 bands in r²SCAN. r²SCAN's barrier is from single points on the deciding structures, at 520 eV with one mean-value k-point. HSE06's adds to each of those the change from r²SCAN to HSE06 in the 126-site cell, where both relaxed the forms and the bands. HSE06 had no search of its own. The number of unpaired electrons was held, and a path on which it changes could be lower. A charged cell has a uniform background, and no correction, which would nearly cancel in a barrier. There is no zero-point, thermal, spin–orbit or added dispersion term.", "known_errors": "Against measured barriers of interstitials, r²SCAN missed 13 in covalent semiconductors, mostly silicon, by 0.11 eV on average (at worst 0.75 too low); 5 of H, Li and He in TiO₂, SnO₂ and In₂O₃ by 0.42 eV on average (at worst 1.15 too low); and 10 loosely measured ones, most in nitrides, by 0.43 eV on average (at worst 1.15 too low). HSE06 did about as well. None was of a halogen or in HfO₂, ZrO₂ or Al₂O₃, and a measured barrier can include trapping or be along a harder direction. The search can miss a lower form or path. A second one, with other random starts and twice the effort, moved 3 of 97 barriers by over 0.1 eV. VASP, on the same structures, came within 0.02 eV of 18 r²SCAN barriers of closed-shell defects in hosts with a gap, on average, and 0.11 at worst.", "migration_barrier_eV": {"r2SCAN": 0.63, "HSE06": 0.68}, "r2SCAN_barrier_is_for_travel": "along [0 0 1]", "directions": {"about": "These are r²SCAN's as relaxed, and those by extent count from form A. Directions and planes are in the conventional cell, and stand for their equivalents, which together may span more dimensions than one path does. All but the lowest had a lighter search, and so are upper bounds.", "r2SCAN_barriers_by_extent_of_travel_eV": {"along [0 0 1]": 0.64}}, "path": {"about": "Structures and energies here are r²SCAN's as relaxed, before the final single points, and energies count from form A. A letter stands for all of a form's copies by symmetry, and a hop may be taken either way. Up to five of the lowest forms are listed, with those on the path. Other atoms than those named may lie well off their sites.", "forms": {"A": {"r2SCAN_energy_eV": 0.0, "is": "Hf between the sites. Nearest to the guest are 6 N at 2.42 Å and at least 6 Si at 2.85 Å."}, "B": {"r2SCAN_energy_eV": 3.68, "is": "Hf on a site of Si, with a displaced Si atom 3.1 Å from it. Nearest to the guest are 4 N at 1.96 to 2.08 Å."}, "C": {"r2SCAN_energy_eV": 3.79, "is": "Hf 0.5 Å from a site of Si, with a displaced Si atom 2.6 Å from it. Nearest to the guest are 5 N at 1.94 to 2.38 Å."}, "D": {"r2SCAN_energy_eV": 4.28, "is": "Hf 0.7 Å from a site of Si, with a displaced Si atom 2.6 Å from it. Nearest to the guest are 1 N at 1.92 Å and 3 N at 2.17 to 2.27 Å."}, "E": {"r2SCAN_energy_eV": 4.93, "is": "Hf between the sites, with a displaced Si atom 2.6 Å from it. Nearest to the guest are 1 N at 1.88 Å and 4 N at 2.15 to 2.34 Å."}}, "hops": [{"hop": 1, "between": ["A", "A"], "largest_moves": "Hf by 1.4 Å", "r2SCAN_energies_along_it_eV": [0.0, 0.28, 0.64, 0.27, 0.0], "is_the_highest": true, "its_moments_or_occupations_change_on_the_way": true}], "a_sequence_of_hops_that_repeats": [1], "at_the_highest_saddle": "Nearest to the guest are 7 N at 2.23 to 2.62 Å and 2 Si at 2.70 to 2.74 Å."}, "r2SCAN_as_relaxed_by_sites_in_the_supercell_eV": {"126": 0.65, "280": 0.64, "126, for the larger cell's form and saddle": 0.65}, "structures": {"about": "The cells are the host's r²SCAN ones. The atoms are those within 4.5 Å of the guest, in Å from it, as r²SCAN relaxed them. The saddle needn't lie beside the lowest form.", "space_group": "P6_3/m (176)", "conventional_cell_ang": [[7.605, 0.0, 0.0], [-3.803, 6.587, 0.0], [0.0, 0.0, 2.906]], "supercell_ang": [[0.0, 0.0, 14.528], [15.211, 0.0, 0.0], [-7.606, 13.173, 0.0]], "lowest_form": ["Hf 0.00 0.00 0.00", "N 0.97 -2.09 -0.72", "N -0.97 2.09 0.72", "N -2.30 0.20 -0.72", "N 1.32 1.89 -0.72", "N 2.30 -0.20 0.72", "N -1.32 -1.89 0.72", "Si 2.25 1.57 0.76", "Si -0.24 2.73 -0.76", "Si -2.49 1.16 0.76", "Si -2.25 -1.57 -0.76", "Si 2.49 -1.16 -0.76", "Si 0.24 -2.73 0.76", "N 1.37 1.97 2.19", "N -1.37 -1.97 -2.19", "N -2.39 0.21 2.19", "N 1.02 -2.18 2.19", "N 2.40 -0.21 -2.19", "N -1.02 2.18 -2.19", "Si -0.21 2.69 2.21", "Si 2.43 -1.17 2.21", "Si -2.23 -1.52 2.21", "Si 0.21 -2.69 -2.21", "Si -2.43 1.17 -2.21", "Si 2.23 1.52 -2.21", "N -1.02 2.17 3.64", "N -1.37 -1.97 3.64", "N 2.39 -0.20 3.64", "N 1.37 1.96 -3.64", "N -2.39 0.20 -3.64", "N 1.02 -2.17 -3.64", "N 0.00 4.41 -0.72", "N 3.82 2.21 0.72", "N -3.82 2.21 0.72", "N 3.82 -2.21 -0.72", "N -3.82 -2.21 -0.72", "N 0.00 -4.41 0.72"], "highest_saddle": ["Hf 0.00 0.00 0.00", "N 1.22 1.87 0.00", "N 0.81 -2.25 0.00", "N -2.40 -0.02 0.00", "N 2.14 -0.36 1.41", "N 2.14 -0.36 -1.41", "N -1.10 1.92 1.41", "N -1.10 1.92 -1.41", "Si -0.39 2.67 0.00", "Si 2.37 -1.37 0.00", "Si 2.09 1.41 1.48", "Si 2.09 1.41 -1.48", "Si -2.43 -1.81 0.00", "N -1.57 -2.21 -1.45", "N -1.57 -2.21 1.45", "Si -2.58 0.96 -1.47", "Si -2.59 0.96 1.47", "Si 0.04 -2.88 1.47", "Si 0.04 -2.88 -1.47", "N 1.24 1.81 2.92", "N 1.24 1.81 -2.92", "N 0.84 -2.34 2.90", "N 0.84 -2.34 -2.90", "Si -0.35 2.49 2.92", "Si -0.35 2.49 -2.92", "N -2.53 0.01 2.90", "N -2.53 0.01 -2.90", "Si 2.23 -1.32 2.91", "Si 2.24 -1.32 -2.91", "Si -2.38 -1.72 2.92", "Si -2.38 -1.72 -2.92", "N -0.15 4.32 0.00", "N 3.69 -2.40 0.00", "N 3.67 2.04 1.45", "N 3.67 2.04 -1.45"]}, "warnings_in_any_run_including_those_set_aside": {"cutoff_below_recommended": "The cutoff of 420 eV is below the recommended 500 eV.", "changed_orbitals": "An atom's p, d or f electrons moved to other orbitals or atoms between two SCF runs.", "lost_moment": "At image 4 and image 6 and image 7 and image 8 and image 9 and the last end point: An atom or the cell lost its initial magnetic moment.", "changed_spin": "The magnetic moment of an atom or the cell changed by 0.4 Bohr magnetons between two SCF runs.", "neb_electronic_states": "The barrier may be based on energies from two different electronic states.", "neb_end_point": "The last end point is at least 0.109 eV higher than another geometry on the same side of the energy maximum, so the barrier from this end point is underestimated."}, "run_times": ["a first look at one charge, with several r²SCAN relaxations side by side, in our DFT code (127 atoms): 586 s on 16 vCPUs (AMD EPYC).", "a stretch of the search, which is many r²SCAN relaxations and elastic bands, in our DFT code, 4 runs (127 to 281 atoms): 3,935 to 7,193 s each on 16 vCPUs (AMD EPYC).", "r²SCAN single point, in our DFT code, 4 runs (127 atoms): 13 to 26 s each on 16 vCPUs (AMD EPYC).", "r²SCAN single point, at the higher cutoff and on the finer mesh, in our DFT code, 2 runs (281 atoms): 104 to 115 s each on 16 vCPUs (AMD EPYC).", "relaxations in r²SCAN and then in HSE06, in our DFT code (127 atoms): 389 s on 16 vCPUs (AMD EPYC).", "elastic bands in r²SCAN and then in HSE06, with their ends' relaxations, in our DFT code (127 atoms): 1,824 s on 16 vCPUs (AMD EPYC).", "HSE06 single point, in our DFT code (127 atoms): 148 s on 16 vCPUs (AMD EPYC)."]}